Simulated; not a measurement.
{"series": "XPS lines: Interstitial O, in a stack of amorphous Al₂O₃ between W(110) electrodes with 6.2 more O per nm², by its depth", "what_changes": "its depth. The atom with the hole differs too, as each member says", "about": "These values are gathered from the members' own records, and the series may have further members that aren't given here. A pair of members is compared in the methods that have both. The methods disagree on it if two put it in opposite orders, each by more than any stated margin, and it's otherwise too close to tell if one is within that margin. Signs are counted likewise. A percentage is null where the mean size is within the margin. Agreement between methods doesn't show that they're right.", "quantities": [{"quantity": "the added atom's O 1s binding energy from the Fermi level, in eV", "methods_and_checks": ["XPS binding energies by ΔSCF in VASP 6.6.1, with plane waves to 420 eV and PAW potentials, in the meta-GGA r²SCAN, the meta-GGA LAK and the GGA PBEsol, each self-consistent. A binding energy is the total energy with one core electron taken from one atom, less the ground state's, with the atoms held. The valence electrons relax about the hole. The hole is spherical and has no spin, and the other core electrons are frozen, so there are no multiplets, spin–orbit splittings, satellites or widths. The structures were relaxed beforehand in our DFT code's r²SCAN. The runs have the one k-point (¼, ¼, 0), 0.2 eV of Gaussian smearing and no spin. The electron goes to the Fermi level, so the cell stays neutral. The hole's periodic images are removed by this study's own model of a Gaussian charge between grounded plates, with the oxide's calculated optical permittivity. The metal's electrons screen the hole, partly on its own atom, whose gain is counted in the bands within about 1 eV of the Fermi level. Holes are made only in the metal and within about 5.5 Å of it, since in so small a cell a further one and its images can pull the oxide's conduction band down to the Fermi level. The defect has the lowest form that a search found near its site, from starts that were built by rule or proposed by learned potentials. It's named as it was built, and its bonds show what it became. Only a few of the added and near atoms have a hole. Most near ones were picked for a bond to an added atom or for the largest change of their potential in our DFT code, so they aren't typical. The Fermi level sets its charge. Its own images are removed by that model too, with the static permittivity and a charge that is fitted to the far atoms' levels. Each binding energy is calculated as a difference from the same line in a gas, and put on an absolute scale by the measured O 1s at 539.9 eV in H₂O (as given in Huang, J. Chem. Theory Comput., 20, 7990, 2024). A shift uses no measured value. Against measurements, this study's HSE06 values (r²SCAN's at metals) were off on average by 0.32 eV (28.4%) in 55 shifts of atoms at interfaces or defects (with the right sign in 50 of the 51 of 0.3 eV or more), 0.33 eV (12.1%) in 16 shifts between layers (with the right sign in 16 of the 16 of 0.3 eV or more) and 0.42 eV (42% of a typical shift of 1 eV) in 38 lines counted from another element's or from a metal's Fermi level. Our marks are 25% with nine right signs in ten for each of the first two groups, and 0.5 eV for the third. By those, the first misses. Without GeO₂'s values, whose miss led us to change Ge's PAW file, the first group was 0.29 eV (26.6%) off, and the first misses. 49 more measured values have no calculated one. A measured peak's assignment to a bonding is itself often inferred, and some were measured on another shell, as Ga's and Ge's 3d. Of the shifts in the first two groups, O's 12 were 0.50 eV (32.1%) off. As a test of the frozen core, HSE06's shifts between gas molecules were set against all-electron ΔSCF in PySCF: O 1s was, on average over 15 shifts, 0.02 eV (1%) off. Each value is one atom's, in one small model, and atoms of one bonding differ by a few tenths of an eV in a glass. The core is frozen but for the hole."], "members": [{"member": "interstitial O, 3.3 Å into the electrode from the electrode's outer plane at interface 1: O260, added, with bonds to six W", "r²SCAN": 532.11, "LAK": 531.91, "PBEsol": 532.4}, {"member": "interstitial O, 1.4 Å outside the electrode's outer plane at interface 1: O260, added, with bonds to three W and one Al", "r²SCAN": 530.72, "LAK": 530.62, "PBEsol": 531.01}, {"member": "interstitial O, 1.3 Å outside the electrode's outer plane at interface 2: O260, added, with bonds to three W and one Al", "r²SCAN": 531.28, "LAK": 531.2, "PBEsol": 531.52}], "agreement": {"margin": 0.1, "all methods": {"on_each_member's_sign": {"agree": 3, "disagree": 0}, "on_each_pair's_order": {"agree": 3, "disagree": 0}}, "LAK against r²SCAN": {"on_each_member's_sign": {"agree": 3, "disagree": 0}, "on_each_pair's_order": {"agree": 3, "disagree": 0}, "mean_difference": -0.127, "mean_absolute_difference_as_percent_of_the_mean_size": 0.0, "mean_absolute_difference_in_changes_between_members_as_percent_of_their_mean_size": 8.6}, "PBEsol against r²SCAN": {"on_each_member's_sign": {"agree": 3, "disagree": 0}, "on_each_pair's_order": {"agree": 3, "disagree": 0}, "mean_difference": 0.273, "mean_absolute_difference_as_percent_of_the_mean_size": 0.1, "mean_absolute_difference_in_changes_between_members_as_percent_of_their_mean_size": 3.6}}}, {"quantity": "the change that the defect makes in an atom's W 4f binding energy, in eV", "methods_and_checks": ["XPS binding energies by ΔSCF in VASP 6.6.1, with plane waves to 420 eV and PAW potentials, in the meta-GGA r²SCAN, the meta-GGA LAK and the GGA PBEsol, each self-consistent. A binding energy is the total energy with one core electron taken from one atom, less the ground state's, with the atoms held. The valence electrons relax about the hole. The hole is spherical and has no spin, and the other core electrons are frozen, so there are no multiplets, spin–orbit splittings, satellites or widths. The structures were relaxed beforehand in our DFT code's r²SCAN. The runs have the one k-point (¼, ¼, 0), 0.2 eV of Gaussian smearing and no spin. The electron goes to the Fermi level, so the cell stays neutral. The hole's periodic images are removed by this study's own model of a Gaussian charge between grounded plates, with the oxide's calculated optical permittivity. The metal's electrons screen the hole, partly on its own atom, whose gain is counted in the bands within about 1 eV of the Fermi level. Holes are made only in the metal and within about 5.5 Å of it, since in so small a cell a further one and its images can pull the oxide's conduction band down to the Fermi level. The defect has the lowest form that a search found near its site, from starts that were built by rule or proposed by learned potentials. It's named as it was built, and its bonds show what it became. Only a few of the added and near atoms have a hole. Most near ones were picked for a bond to an added atom or for the largest change of their potential in our DFT code, so they aren't typical. The Fermi level sets its charge. Its own images are removed by that model too, with the static permittivity and a charge that is fitted to the far atoms' levels. Each binding energy is calculated as a difference from the same line in a gas, and put on an absolute scale by the measured W 4f₇/₂ at 37.92 eV in W(CO)₆ (as given in Chen, Lawrence Berkeley Laboratory preprint LBL-11443, 1980). A shift uses no measured value. Against measurements, this study's HSE06 values (r²SCAN's at metals) were off on average by 0.32 eV (28.4%) in 55 shifts of atoms at interfaces or defects (with the right sign in 50 of the 51 of 0.3 eV or more), 0.33 eV (12.1%) in 16 shifts between layers (with the right sign in 16 of the 16 of 0.3 eV or more) and 0.42 eV (42% of a typical shift of 1 eV) in 38 lines counted from another element's or from a metal's Fermi level. Our marks are 25% with nine right signs in ten for each of the first two groups, and 0.5 eV for the third. By those, the first misses. Without GeO₂'s values, whose miss led us to change Ge's PAW file, the first group was 0.29 eV (26.6%) off, and the first misses. 49 more measured values have no calculated one. A measured peak's assignment to a bonding is itself often inferred, and some were measured on another shell, as Ga's and Ge's 3d. Of the shifts in the first two groups, W's 3 were 0.08 eV (22%) off, too small. As a test of the frozen core, HSE06's shifts between gas molecules were set against all-electron ΔSCF in PySCF: W 4f was, in one shift, 0.20 eV (5%) too large. Each value is one atom's, in one small model, and atoms of one bonding differ by a few tenths of an eV in a glass. The core is frozen but for the hole."], "members": [{"member": "interstitial O, 3.3 Å into the electrode from the electrode's outer plane at interface 1: W43, bonded to the added O, with bonds to ten W and one O", "r²SCAN": 0.22, "LAK": 0.24, "PBEsol": 0.19}, {"member": "interstitial O, 3.3 Å into the electrode from the electrode's outer plane at interface 1: W51, bonded to the added O, with bonds to ten W and one O", "r²SCAN": 0.19, "LAK": 0.21, "PBEsol": 0.16}, {"member": "interstitial O, 1.4 Å outside the electrode's outer plane at interface 1: W79, bonded to the added O, with bonds to seven W and two O", "r²SCAN": 0.34, "LAK": 0.34, "PBEsol": 0.32}, {"member": "interstitial O, 1.3 Å outside the electrode's outer plane at interface 2: W2, bonded to the added O, with bonds to seven W and two O", "r²SCAN": 0.58, "LAK": 0.6, "PBEsol": 0.52}], "agreement": {"margin": 0.1, "all methods": {"on_each_member's_sign": {"agree": 4, "disagree": 0}, "on_each_pair's_order": {"agree": 4, "disagree": 0, "too_close_to_tell": 2}}, "LAK against r²SCAN": {"on_each_member's_sign": {"agree": 4, "disagree": 0}, "on_each_pair's_order": {"agree": 4, "disagree": 0, "too_close_to_tell": 2}, "mean_difference": 0.015, "mean_absolute_difference_as_percent_of_the_mean_size": 4.5, "mean_absolute_difference_in_changes_between_members_as_percent_of_their_mean_size": 4.7}, "PBEsol against r²SCAN": {"on_each_member's_sign": {"agree": 4, "disagree": 0}, "on_each_pair's_order": {"agree": 5, "disagree": 0, "too_close_to_tell": 1}, "mean_difference": -0.035, "mean_absolute_difference_as_percent_of_the_mean_size": 10.5, "mean_absolute_difference_in_changes_between_members_as_percent_of_their_mean_size": 9.3}}}, {"quantity": "the change that the defect makes in an atom's Al 2p binding energy, in eV", "methods_and_checks": ["XPS binding energies by ΔSCF in VASP 6.6.1, with plane waves to 420 eV and PAW potentials, in the meta-GGA r²SCAN, the meta-GGA LAK and the GGA PBEsol, each self-consistent. A binding energy is the total energy with one core electron taken from one atom, less the ground state's, with the atoms held. The valence electrons relax about the hole. The hole is spherical and has no spin, and the other core electrons are frozen, so there are no multiplets, spin–orbit splittings, satellites or widths. The structures were relaxed beforehand in our DFT code's r²SCAN. The runs have the one k-point (¼, ¼, 0), 0.2 eV of Gaussian smearing and no spin. The electron goes to the Fermi level, so the cell stays neutral. The hole's periodic images are removed by this study's own model of a Gaussian charge between grounded plates, with the oxide's calculated optical permittivity. The metal's electrons screen the hole, partly on its own atom, whose gain is counted in the bands within about 1 eV of the Fermi level. Holes are made only in the metal and within about 5.5 Å of it, since in so small a cell a further one and its images can pull the oxide's conduction band down to the Fermi level. The defect has the lowest form that a search found near its site, from starts that were built by rule or proposed by learned potentials. It's named as it was built, and its bonds show what it became. Only a few of the added and near atoms have a hole. Most near ones were picked for a bond to an added atom or for the largest change of their potential in our DFT code, so they aren't typical. The Fermi level sets its charge. Its own images are removed by that model too, with the static permittivity and a charge that is fitted to the far atoms' levels. Each binding energy is calculated as a difference from the same line in a gas, and put on an absolute scale by the measured Al 2p at 79.33 eV in Al(C₅H₇O₂)₃ (as given in Schaaf, Lawrence Berkeley Laboratory preprint LBL-4176, 1975, on an old scale that is probably about 0.2 eV low). A shift uses no measured value. Against measurements, this study's HSE06 values (r²SCAN's at metals) were off on average by 0.32 eV (28.4%) in 55 shifts of atoms at interfaces or defects (with the right sign in 50 of the 51 of 0.3 eV or more), 0.33 eV (12.1%) in 16 shifts between layers (with the right sign in 16 of the 16 of 0.3 eV or more) and 0.42 eV (42% of a typical shift of 1 eV) in 38 lines counted from another element's or from a metal's Fermi level. Our marks are 25% with nine right signs in ten for each of the first two groups, and 0.5 eV for the third. By those, the first misses. Without GeO₂'s values, whose miss led us to change Ge's PAW file, the first group was 0.29 eV (26.6%) off, and the first misses. 49 more measured values have no calculated one. A measured peak's assignment to a bonding is itself often inferred, and some were measured on another shell, as Ga's and Ge's 3d. As a test of the frozen core, HSE06's shifts between gas molecules were set against all-electron ΔSCF in PySCF: Al 2p was, on average over 2 shifts, 0.15 eV (12%) off. Each value is one atom's, in one small model, and atoms of one bonding differ by a few tenths of an eV in a glass. The core is frozen but for the hole."], "members": [{"member": "interstitial O, 1.4 Å outside the electrode's outer plane at interface 1: Al150, bonded to the added O, with bonds to six O", "r²SCAN": -0.15, "LAK": -0.15, "PBEsol": -0.12}, {"member": "interstitial O, 1.3 Å outside the electrode's outer plane at interface 2: Al136, bonded to the added O, with bonds to five O", "r²SCAN": 0.39, "LAK": 0.43, "PBEsol": 0.37}], "agreement": {"margin": 0.1, "all methods": {"on_each_member's_sign": {"agree": 2, "disagree": 0}, "on_each_pair's_order": {"agree": 1, "disagree": 0}}, "LAK against r²SCAN": {"on_each_member's_sign": {"agree": 2, "disagree": 0}, "on_each_pair's_order": {"agree": 1, "disagree": 0}, "mean_difference": 0.02, "mean_absolute_difference_as_percent_of_the_mean_size": 7.4, "mean_absolute_difference_in_changes_between_members_as_percent_of_their_mean_size": 7.4}, "PBEsol against r²SCAN": {"on_each_member's_sign": {"agree": 2, "disagree": 0}, "on_each_pair's_order": {"agree": 1, "disagree": 0}, "mean_difference": 0.005, "mean_absolute_difference_as_percent_of_the_mean_size": 9.3, "mean_absolute_difference_in_changes_between_members_as_percent_of_their_mean_size": 9.3}}}, {"quantity": "the change that the defect makes in an atom's O 1s binding energy, in eV", "methods_and_checks": ["XPS binding energies by ΔSCF in VASP 6.6.1, with plane waves to 420 eV and PAW potentials, in the meta-GGA r²SCAN, the meta-GGA LAK and the GGA PBEsol, each self-consistent. A binding energy is the total energy with one core electron taken from one atom, less the ground state's, with the atoms held. The valence electrons relax about the hole. The hole is spherical and has no spin, and the other core electrons are frozen, so there are no multiplets, spin–orbit splittings, satellites or widths. The structures were relaxed beforehand in our DFT code's r²SCAN. The runs have the one k-point (¼, ¼, 0), 0.2 eV of Gaussian smearing and no spin. The electron goes to the Fermi level, so the cell stays neutral. The hole's periodic images are removed by this study's own model of a Gaussian charge between grounded plates, with the oxide's calculated optical permittivity. The metal's electrons screen the hole, partly on its own atom, whose gain is counted in the bands within about 1 eV of the Fermi level. Holes are made only in the metal and within about 5.5 Å of it, since in so small a cell a further one and its images can pull the oxide's conduction band down to the Fermi level. The defect has the lowest form that a search found near its site, from starts that were built by rule or proposed by learned potentials. It's named as it was built, and its bonds show what it became. Only a few of the added and near atoms have a hole. Most near ones were picked for a bond to an added atom or for the largest change of their potential in our DFT code, so they aren't typical. The Fermi level sets its charge. Its own images are removed by that model too, with the static permittivity and a charge that is fitted to the far atoms' levels. Each binding energy is calculated as a difference from the same line in a gas, and put on an absolute scale by the measured O 1s at 539.9 eV in H₂O (as given in Huang, J. Chem. Theory Comput., 20, 7990, 2024). A shift uses no measured value. Against measurements, this study's HSE06 values (r²SCAN's at metals) were off on average by 0.32 eV (28.4%) in 55 shifts of atoms at interfaces or defects (with the right sign in 50 of the 51 of 0.3 eV or more), 0.33 eV (12.1%) in 16 shifts between layers (with the right sign in 16 of the 16 of 0.3 eV or more) and 0.42 eV (42% of a typical shift of 1 eV) in 38 lines counted from another element's or from a metal's Fermi level. Our marks are 25% with nine right signs in ten for each of the first two groups, and 0.5 eV for the third. By those, the first misses. Without GeO₂'s values, whose miss led us to change Ge's PAW file, the first group was 0.29 eV (26.6%) off, and the first misses. 49 more measured values have no calculated one. A measured peak's assignment to a bonding is itself often inferred, and some were measured on another shell, as Ga's and Ge's 3d. Of the shifts in the first two groups, O's 12 were 0.50 eV (32.1%) off. As a test of the frozen core, HSE06's shifts between gas molecules were set against all-electron ΔSCF in PySCF: O 1s was, on average over 15 shifts, 0.02 eV (1%) off. Each value is one atom's, in one small model, and atoms of one bonding differ by a few tenths of an eV in a glass. The core is frozen but for the hole."], "members": [{"member": "interstitial O, 1.4 Å outside the electrode's outer plane at interface 1: O121, 2.7 Å from the defect's centre, with bonds to three Al", "r²SCAN": -0.33, "LAK": -0.34, "PBEsol": -0.27}, {"member": "interstitial O, 1.3 Å outside the electrode's outer plane at interface 2: O245, 2.8 Å from the defect's centre, with bonds to three Al", "r²SCAN": -0.19, "LAK": -0.17, "PBEsol": -0.17}], "agreement": {"margin": 0.1, "all methods": {"on_each_member's_sign": {"agree": 2, "disagree": 0}, "on_each_pair's_order": {"agree": 0, "disagree": 0, "too_close_to_tell": 1}}, "LAK against r²SCAN": {"on_each_member's_sign": {"agree": 2, "disagree": 0}, "on_each_pair's_order": {"agree": 1, "disagree": 0}, "mean_difference": 0.005, "mean_absolute_difference_as_percent_of_the_mean_size": 5.8, "mean_absolute_difference_in_changes_between_members_as_percent_of_their_mean_size": 21.4}, "PBEsol against r²SCAN": {"on_each_member's_sign": {"agree": 2, "disagree": 0}, "on_each_pair's_order": {"agree": 0, "disagree": 0, "too_close_to_tell": 1}, "mean_difference": 0.04, "mean_absolute_difference_as_percent_of_the_mean_size": 15.4, "mean_absolute_difference_in_changes_between_members_as_percent_of_their_mean_size": 28.6}}}]}